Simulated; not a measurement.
{"formula": "Ca2InGa7", "space_group": "P-4m2", "property": "electric field gradients and quadrupole couplings", "method": {"name": "r²SCAN", "program": "dft", "known_error": "In our tests on 74 crystals, 83 quadrupole couplings of various elements lay typically 10% from the measured ones, and within 25% four times in five, though small ones can be far off."}, "notes": ["The gradients are for atoms at rest. Vzz is the tensor's principal value of largest size. A coupling is the size of eQVzz/h, for the isotope's tabulated quadrupole moment Q (Stone, IAEA, INDC(NDS)-0833, 2021). A site's number counts its element's sites in the structure's order.", "Spin–orbit coupling is left out, which can move the gradients at and beside In. In our tests it moved some heavy elements' by next to nothing, and Bi's in Bi₂Se₃ by over half."], "caution": "Some of these results are doubtful; see the notes after them.", "structure": {"cell": {"a": 4.4, "c": 10.777}, "sites": [["Ca", "2g", 0, 0.5, 0.2614], ["In", "1a", 0, 0, 0], ["Ga", "1b", 0.5, 0.5, 0], ["Ga", "1c", 0.5, 0.5, 0.5], ["Ga", "1d", 0, 0, 0.5], ["Ga", "2g", 0, 0.5, 0.6292], ["Ga", "2g", 0, 0.5, 0.8553]], "relaxed_in": "r²SCAN", "starting_structure": "a calculated one from the Alexandria database"}, "values": {"sites": {"Ca": {"Vzz_1e21_V_per_m2": 0.76, "asymmetry": 0.08, "isotope": "43Ca", "quadrupole_coupling_size_MHz": 0.75, "highest_NQR_line_MHz": 0.161}, "In": {"Vzz_1e21_V_per_m2": -8.8, "asymmetry": 0.0, "isotope": "115In", "quadrupole_coupling_size_MHz": 164, "highest_NQR_line_MHz": 27.4}, "Ga1": {"Vzz_1e21_V_per_m2": -5.01, "asymmetry": 0.0, "Vzz_axis": "along c", "isotope": "69Ga", "quadrupole_coupling_size_MHz": 20.7, "highest_NQR_line_MHz": 10.4}, "Ga2": {"Vzz_1e21_V_per_m2": -5.68, "asymmetry": 0.0, "Vzz_axis": "along c", "isotope": "69Ga", "quadrupole_coupling_size_MHz": 23.5, "highest_NQR_line_MHz": 11.7}, "Ga3": {"Vzz_1e21_V_per_m2": -6.09, "asymmetry": 0.0, "Vzz_axis": "along c", "isotope": "69Ga", "quadrupole_coupling_size_MHz": 25.2, "highest_NQR_line_MHz": 12.6}, "Ga4": {"Vzz_1e21_V_per_m2": -2.05, "asymmetry": 0.04, "Vzz_axis": "along c (towards a neighbouring Ga)", "isotope": "69Ga", "quadrupole_coupling_size_MHz": 8.48, "highest_NQR_line_MHz": 4.24}, "Ga5": {"Vzz_1e21_V_per_m2": -3.41, "asymmetry": 0.84, "Vzz_axis": "along c (towards a neighbouring Ga)", "isotope": "69Ga", "quadrupole_coupling_size_MHz": 14.1, "highest_NQR_line_MHz": 7.84}}}, "ground_state": {"method": "r²SCAN", "program": "dft", "energy_above_hull_meV_per_atom": 22, "magnetic_order": "none"}, "notes_on_the_results": {"notes": ["By Löwdin's projections, Ga1's p orbital along the axis of Vzz holds 0.78 electrons, and the two across it 0.62 each on average; Ga2's p orbital along the axis of Vzz holds 0.81 electrons, and the two across it 0.63 each on average; Ga3's p orbital along the axis of Vzz holds 0.81 electrons, and the two across it 0.62 each on average. These counts move charge from anions to cations, so they compare only between sites with like neighbours, and to about 0.03 electron. In our tests an imbalance of under 0.2 electron followed the gradient poorly.", "At Ca and In, a coarser mesh of k-points may change the gradient by up to a quarter, or by 0.04 × 10²¹ V/m² where it is small.", "Where the asymmetry is near 1, Vzz's sign and axis say little."]}, "run_times": {"this_property": ["r²SCAN single point with electric field gradients, 2 runs (10 atoms): 15 s (968 k-points) and 25 s (1,960 k-points) on 16 vCPUs (AMD EPYC).", "r²SCAN single point (10 atoms, 432 k-points): 43 s on 4 vCPUs (AMD EPYC).", "Together these used 14 vCPU-minutes."]}}